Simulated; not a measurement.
{"formula": "CaPd12Bi3", "space_group": "P4/mmm", "property": "relaxed structure and formation energy", "method": {"name": "r²SCAN", "program": "dft", "known_error": "On alloys and other crystals with few anions or none in our tests, it missed measured formation enthalpies by 0.05 eV per atom and volumes by 1.5% on average. Its competing phases and elements may have used any of our builds. Put on one zero, their energies agreed within 0.13 meV per atom in nine of ten, but about one magnetic run in fifty ended in another state."}, "notes": ["A learned potential took the relaxation's first steps, and DFT finished it. No distortion of lower symmetry was looked for, except any that an order of spins or orbitals brings, so the crystal may be unstable against one.", "The values with spin–orbit coupling rest on a further run, with no atom moved. All the others leave it out. In our tests on four compounds of Pb, formation energies lay 0.12 eV per atom below measured enthalpies on average without the coupling, and 0.03 below with it.", "The hull is built from a list of measured and predicted phases of these elements, in the same method. Most of those were relaxed by a learned potential and then loosely by DFT, which in a few left the potential's cell as it was.", "In our tests the cohesive energies of 22 transition metals missed by 0.4 eV per atom on average, and a compound carries its elements' errors in proportion.", "Without spin–orbit coupling, which lowers free atoms of Tl, Pb, Bi and Po, the cohesive energy is too high.", "The states at the Fermi level are averaged over about 0.1 eV.", "A label such as Pd1 counts that element's sites, in the structure's order.", "The formation energy is relative to fcc Ca, fcc Pd (ferromagnetic in r²SCAN, unlike the real metal; the moments lower that metal by about 10 meV per Pd atom) and rhombohedral Bi.", "Our list of phases has no other structure of this formula, so none was compared."], "values": {"formation_energy_eV_per_atom": -0.314, "energy_above_hull_meV_per_atom": 15, "cohesive_energy_eV_per_atom": 3.95, "band_gap_eV": 0.0, "states_at_fermi_level_per_eV_per_atom": 0.3, "unenhanced_sommerfeld_coefficient_mJ_per_K2_per_mol_of_atoms": 0.72, "density_g_per_cm3": 11.74, "volume_Å3_per_atom": 17.18, "magnetic_order": "none", "formation_energy_with_spin_orbit_eV_per_atom": -0.271, "band_gap_with_spin_orbit_eV": 0.0, "states_at_fermi_level_with_spin_orbit_per_eV_per_atom": 0.36, "dimensions_of_bonding": 3, "is_polar": false, "nearest_neighbours_Å": {"Pd–Bi": 2.81, "Pd–Pd": 2.84, "Ca–Pd": 2.9}, "neighbours": {"Ca": "12 Pd (4 at 2.90 and 8 at 2.92 Å) [cuboctahedron]", "Pd1": "4 Ca at 2.90 Å and 8 Pd at 2.92 Å [cuboctahedron]", "Pd2, Pd3 and Pd5": "8 Pd at 2.84 to 2.93 Å and 4 Bi at 2.89 to 2.97 Å [cuboctahedron]", "Pd4": "2 Bi at 2.81 Å, 8 Pd (4 at 2.90, 2 at 2.92 and 2 at 2.93 Å) and 2 Ca at 2.92 Å", "Bi1 and Bi2": "12 Pd at 2.81 to 2.97 Å [cuboctahedron]"}, "shortest_distances_of_other_pairs_Å": {"Ca–Bi": 4.0}, "lowest_mixture_of_other_formulas": [{"formula": "Pd3Bi", "space_group": "Pmma", "share_of_atoms": 0.5, "formation_energy_eV_per_atom": -0.239, "structure_is_from": "the Materials Project"}, {"formula": "CaPd6Bi", "space_group": "Fm-3m", "share_of_atoms": 0.5, "formation_energy_eV_per_atom": -0.417, "structure_is_from": "our own calculations"}], "energy_above_that_mixture_meV_per_atom": 15}, "structure": {"cell": {"a": 4.099, "c": 16.363}, "sites": [["Ca", "1a", 0, 0, 0], ["Pd", "1c", 0.5, 0.5, 0], ["Pd", "1d", 0.5, 0.5, 0.5], ["Pd", "2h", 0.5, 0.5, 0.2552], ["Pd", "4i", 0, 0.5, 0.1269], ["Pd", "4i", 0, 0.5, 0.3754], ["Bi", "1b", 0, 0, 0.5], ["Bi", "2g", 0, 0, 0.2442]], "relaxed_in": "r²SCAN", "before_relaxation": {"source": "a calculated one from the Alexandria database", "space_group": "P4/mmm", "cell": {"a": 4.131, "c": 16.53}, "sites": [["Ca", "1a", 0, 0, 0], ["Pd", "1c", 0.5, 0.5, 0], ["Pd", "1d", 0.5, 0.5, 0.5], ["Pd", "2h", 0.5, 0.5, 0.2548], ["Pd", "4i", 0, 0.5, 0.1269], ["Pd", "4i", 0, 0.5, 0.3752], ["Bi", "1b", 0, 0, 0.5], ["Bi", "2g", 0, 0, 0.2445]]}}, "notes_on_the_results": {"notes": ["The relaxed crystal is itself among the listed phases, one from Alexandria.", "No lower state came from starting with parallel spins."]}, "run_times": {"relaxation_and_ground_state": ["The learned potential PET-MAD, first guess at the structure, which DFT may not use (16 atoms): 11 s on 4 vCPUs (AMD EPYC).", "r²SCAN single point, 4 runs (16 atoms): from 19 s (32 k-points, spin-polarised) to 81 s (144 k-points, spin-polarised, light settings) on 4 vCPUs (Intel Xeon), summing to 3.4 min.", "r²SCAN single point (16 atoms, 768 k-points): 13 s on 16 vCPUs (AMD EPYC).", "r²SCAN relaxation (16 atoms, 243 k-points, 5 steps): 19 s on 16 vCPUs (Intel Xeon).", "r²SCAN single point with band energies (16 atoms, 196 k-points, bands at 103 k-points): 25 s on 16 vCPUs (Intel Xeon).", "r²SCAN single point with density of states (16 atoms, 98 k-points, 784-point k-mesh for the density of states): 13 s on 16 vCPUs (AMD EPYC).", "r²SCAN+SOC single point with density of states (16 atoms, 98 k-points, 784-point k-mesh for the density of states): 96 s on 16 vCPUs (Intel Xeon).", "Together these used 59 vCPU-minutes."]}}